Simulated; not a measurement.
{"property": "binding energies and charge levels of a defect pair", "host": "wurtzite AlN", "formula": "AlN", "space_group": "P6_3mc", "defect": "Hf on a site of Al next to a vacancy of Al", "symbol": "Hf_Al–v_Al", "method": "The defects' values and the gaps are calculated by DFT, and not measured. The main ones are the hybrid HSE06's, with PBE0's and r²SCAN's beside them where those were obtained. The program is the DFT code (and for some runs version 0.2.0), a plane-wave PAW code, at 420 eV, with one mean-value k-point in each supercell. In every functional the cell is held at r²SCAN's lattice, and the host's sites and the distances between them are r²SCAN's. At each charge r²SCAN relaxed many starts in the small cell (sites, bonds made or broken, spins and random moves), and the best of those in the main cell. HSE06 then relaxed the best few at the charges that might be stable, with further starts where a carrier might settle on one atom. PBE0, whose gap is wider, relaxed HSE06's lowest states again. Charged cells have Kumagai and Oba's correction (Phys. Rev. B 89, 195205), by our own code, with the static permittivity. Band edges are the perfect crystal's in the same functional, a hybrid's from a coarse mesh plus r²SCAN's change to a fine one, and they aren't shifted to the measured gap. As a check of the size, r²SCAN's lowest structures were relaxed again in the large cell. There is no spin–orbit coupling, dispersion term or vibrational energy. Each run's spin is collinear and fixed. Open shells with no net spin were tried only on dangling bonds in a covalent crystal, or where some moments had turned over by themselves. Holes on separate anions were mostly tried only with parallel spins, so their net spin is undecided.", "known_error": "Against 60 measured levels of pairs, most of them in Si and none a deep one in an oxide, this method's HSE06 missed by 0.09 eV on average and by at most 0.42, so close levels or spins may be in the wrong order, and 14 of the 60 came out metastable or at or beyond a band's edge. Against 18 measured binding energies HSE06 missed by 0.21 eV on average and by at most 0.74, nearly always binding too strongly. Other functionals' values weren't checked against measurements. Levels in wide-gap oxides and nitrides are probably less sure, since they move with the share of exact exchange. The large cell moved about 95% of r²SCAN's levels and bindings by 0.09 eV or less, though it tends to move a layered host's further. Searching 61 defects again, with three times the random moves, found a lower state in HSE06 for 5 of them, by 0.2 to 0.5 eV, and at 7 of 183 stable charges.", "definitions": "The two parts are nearest neighbours of their kinds of site, and an interstitial lies beside its partner or on an atom beside it. A binding energy is the separate parts' energy less the pair's, so it's positive where they attract. At a fixed charge the parts share it in the cheapest way that their counted states allow, which may leave a hole (h⁺) or an electron (e⁻) to the crystal. At a given Fermi level each has its own stable charge, and electrons come and go at that level. A neutral defect is the lowest of its neutral state and its charged ones with their carriers given to the crystal, at the band's edge or self-trapped. Each charge has the lowest sites, shape and spin that were found for it, so a level may join states on unlike sites. Levels are thermodynamic. Stable charges, structures and unlabelled values are HSE06's. A level at or just beyond an edge is of a localised state, and may lie inside the real gap, above all where HSE06's is too narrow. Another functional's values are for the same charges, from its own valence band, and may lie outside its own gap. They're left out where no such state was obtained in it, or its lowest isn't counted. A state isn't counted if a carrier has over 30% of its weight spread on the far half of the atoms, so shallow, hydrogen-like levels are missing, and such a donor or acceptor shows as charged across the gap. Nor is one in which the host breaks down at an extreme charge, by joining its anions with more holes than the parts bring or by further atoms leaving their sites, though most that have a milder charge's shape do count, as do most pairs with v_O at +2. Such states weren't searched in full. A state's energy is its cell's less the perfect cell's, with its electrons exchanged at the valence band's top and no reservoir for its atoms. Its nearest atoms are in Å from its middle. An atom's moment is the spin in its share of the cell, which can be a neighbour's dangling bond's. A small v is a vacancy.", "notes_with_values_in_HSE06_unless_they_name_another_method": ["Some of these results are doubtful; see the notes after them."], "band_gap_eV": {"HSE06": 5.6, "PBE0": 6.32, "r2SCAN": 4.88}, "binding_energies": {"at_fixed_charge": [{"reaction": "Hf_Al(+1) + v_Al(+1) → Hf_Al–v_Al(+2)", "binding_eV": {"HSE06": -0.55, "PBE0": -0.55, "r2SCAN": -0.5, "r2SCAN_in_the_large_cell": -0.47}}, {"reaction": "Hf_Al(+1) + v_Al(0) → Hf_Al–v_Al(+1)", "binding_eV": {"HSE06": 0.37, "PBE0": 0.38, "r2SCAN": 0.28, "r2SCAN_in_the_large_cell": 0.29}}, {"reaction": "Hf_Al(+1) + v_Al(-1) → Hf_Al–v_Al(0)", "binding_eV": {"HSE06": 1.33, "PBE0": 1.34, "r2SCAN": 1.2, "r2SCAN_in_the_large_cell": 1.22}}, {"reaction": "Hf_Al(+1) + v_Al(-2) → Hf_Al–v_Al(-1)", "binding_eV": {"HSE06": 1.71, "PBE0": 1.72, "r2SCAN": 1.68, "r2SCAN_in_the_large_cell": 1.73}}, {"reaction": "Hf_Al(+1) + v_Al(-3) → Hf_Al–v_Al(-2)", "binding_eV": {"HSE06": 2.13, "PBE0": 2.14, "r2SCAN": 2.12, "r2SCAN_in_the_large_cell": 2.13}}], "by_fermi_level_in_HSE06": [{"fermi_level": "the valence band's top", "reaction": "Hf_Al(+1) + v_Al(+1) → Hf_Al–v_Al(+2)", "binding_eV": {"HSE06": -0.55}}, {"fermi_level": "mid-gap", "reaction": "Hf_Al(+1) + v_Al(-2) + e⁻ → Hf_Al–v_Al(-2)", "binding_eV": {"HSE06": 2.08}}, {"fermi_level": "the conduction band's bottom", "reaction": "Hf_Al(-1) + v_Al(-3) → Hf_Al–v_Al(-2) + 2 e⁻", "binding_eV": {"HSE06": 1.32}}], "between_neutral_defects_in_HSE06": {"binding_eV": {"HSE06": 4.24}, "with_their_carriers_in_the_crystal": []}, "further_apart_in_r2SCAN": {"charge": -2, "about": "Some pairings beyond nearest neighbours, on the nearest pair's kinds of site, each relaxed once at its spin, with no search. A negative energy means that it's bound more strongly.", "pairings": [{"sites_apart_Å": 4.37, "energy_above_the_nearest_pair_eV": {"r2SCAN": 0.87}}, {"sites_apart_Å": 4.37, "energy_above_the_nearest_pair_eV": {"r2SCAN": 0.89}}]}}, "stable_charges_in_HSE06": [2, 1, 0, -1, -2], "charge_transition_levels": [{"transition": "(+2/+1)", "above_valence_band_eV": {"HSE06": 0.1, "PBE0": 0.48, "r2SCAN": -0.45, "r2SCAN_in_the_large_cell": -0.41}, "below_conduction_band_in_HSE06_eV": 5.5}, {"transition": "(+1/0)", "above_valence_band_eV": {"HSE06": 1.07, "PBE0": 1.44, "r2SCAN": 0.58, "r2SCAN_in_the_large_cell": 0.59}, "below_conduction_band_in_HSE06_eV": 4.53}, {"transition": "(0/-1)", "above_valence_band_eV": {"HSE06": 2.01, "PBE0": 2.39, "r2SCAN": 1.47, "r2SCAN_in_the_large_cell": 1.45}, "below_conduction_band_in_HSE06_eV": 3.58}, {"transition": "(-1/-2)", "above_valence_band_eV": {"HSE06": 2.43, "PBE0": 2.81, "r2SCAN": 1.93, "r2SCAN_in_the_large_cell": 1.94}, "below_conduction_band_in_HSE06_eV": 3.17}], "parts_alone": {"Hf_Al": {"stable_charges_in_HSE06": [1, 0, -1], "charge_transition_levels": [{"transition": "(+1/0)", "above_valence_band_eV": {"HSE06": 4.94, "PBE0": 5.32, "r2SCAN": 4.33, "r2SCAN_in_the_large_cell": 4.34}, "below_conduction_band_in_HSE06_eV": 0.66}, {"transition": "(0/-1)", "above_valence_band_eV": {"HSE06": 5.45, "PBE0": 5.83, "r2SCAN": 4.87, "r2SCAN_in_the_large_cell": 4.87}, "below_conduction_band_in_HSE06_eV": 0.15}]}, "v_Al": {"stable_charges_in_HSE06": [1, 0, -1, -2, -3], "charge_transition_levels": [{"transition": "(+1/0)", "above_valence_band_eV": {"HSE06": 1.01, "PBE0": 1.41, "r2SCAN": 0.33, "r2SCAN_in_the_large_cell": 0.35}, "below_conduction_band_in_HSE06_eV": 4.59}, {"transition": "(0/-1)", "above_valence_band_eV": {"HSE06": 2.03, "PBE0": 2.39, "r2SCAN": 1.5, "r2SCAN_in_the_large_cell": 1.51}, "below_conduction_band_in_HSE06_eV": 3.57}, {"transition": "(-1/-2)", "above_valence_band_eV": {"HSE06": 2.4, "PBE0": 2.77, "r2SCAN": 1.94, "r2SCAN_in_the_large_cell": 1.96}, "below_conduction_band_in_HSE06_eV": 3.2}, {"transition": "(-2/-3)", "above_valence_band_eV": {"HSE06": 2.85, "PBE0": 3.22, "r2SCAN": 2.38, "r2SCAN_in_the_large_cell": 2.34}, "below_conduction_band_in_HSE06_eV": 2.75}]}}, "states": [{"method": "HSE06", "charge": 3, "stable_for_fermi_levels_eV": null, "net_spin_μB": 3, "structure": "One Hf lies on a 4-fold site of Al, with 4 N at 2.00 to 2.06 Å. A 4-fold site of Al is empty, 3.12 Å from the Hf. Of the host's other atoms, these have drawn together: N–N from 3.11 to 1.40 Å. Of the host's other atoms, these have drawn apart: Al–N from 1.89 to 3.10 Å and Al–N from 1.89 to 3.04 Å. Its largest moments, in μB, are 0.83 on N, 0.81 on N, 0.46 on N and 0.45 on N.", "energy_eV": {"HSE06": -14637.593}, "of_which_Kumagai_Oba_correction_eV": 1.991}, {"method": "HSE06", "charge": 2, "stable_for_fermi_levels_eV": [0.0, 0.1], "net_spin_μB": 2, "structure": "One Hf lies on a 4-fold site of Al, with 5 N at 2.01 to 2.92 Å. A 4-fold site of Al is empty, 3.12 Å from the Hf. Its largest moments, in μB, are 0.85 on N, 0.84 on N, 0.81 on N and -0.80 on N. With opposed moments it may be a broken-symmetry stand-in, in which case the true spin state and the gaps to other spins may differ.", "energy_eV": {"HSE06": -14638.591}, "of_which_Kumagai_Oba_correction_eV": 0.974, "nearest_atoms": ["Hf -0.77 0.44 -1.28", "N -2.45 -0.51 -1.84", "N 0.91 -0.53 -1.83", "N -0.78 2.38 -1.84", "N -1.02 0.59 0.76", "N 0.76 -0.44 3.42", "N 2.53 0.58 0.61", "N 0.77 -2.49 0.60"], "next_state_found": {"method": "HSE06", "higher_by_eV": {"HSE06": 0.01}, "net_spin_μB": 0, "structure": "One Hf lies on a 4-fold site of Al, with 5 N at 2.01 to 2.90 Å. A 4-fold site of Al is empty, 3.13 Å from the Hf. Its largest moments, in μB, are 0.84 on N, 0.83 on N, -0.82 on N and -0.80 on N. With opposed moments it may be a broken-symmetry stand-in, in which case the true spin state and the gaps to other spins may differ."}}, {"method": "HSE06", "charge": 1, "stable_for_fermi_levels_eV": [0.1, 1.07], "net_spin_μB": 3, "structure": "One Hf lies on a 4-fold site of Al, with 4 N at 1.96 to 2.07 Å. A 4-fold site of Al is empty, 2.95 Å from the Hf. Its largest moments, in μB, are 0.83 on N, 0.83 on N, 0.81 on N and 0.15 on N.", "energy_eV": {"HSE06": -14638.491}, "of_which_Kumagai_Oba_correction_eV": 0.288, "nearest_atoms": ["Hf 0.77 -0.44 1.18", "N -0.89 0.52 0.77", "N 2.48 0.54 0.67", "N 0.77 -2.42 0.67", "N 0.79 -0.46 3.25", "N 1.01 -0.59 -1.77", "N -2.53 -0.58 -1.84", "N -0.77 2.49 -1.84"], "next_state_found": {"method": "HSE06", "higher_by_eV": {"HSE06": 0.02}, "net_spin_μB": 1, "structure": "One Hf lies on a 4-fold site of Al, with 4 N at 1.95 to 2.07 Å. A 4-fold site of Al is empty, 2.96 Å from the Hf. Its largest moments, in μB, are -0.84 on N, 0.84 on N and 0.82 on N. With opposed moments it may be a broken-symmetry stand-in, in which case the true spin state and the gaps to other spins may differ."}}, {"method": "HSE06", "charge": 0, "stable_for_fermi_levels_eV": [1.07, 2.01], "net_spin_μB": 2, "structure": "One Hf lies 0.35 Å from a 4-fold site of Al, with 5 N at 1.95 to 2.61 Å. A 4-fold site of Al is empty, 2.75 Å from the Hf. Its largest moments, in μB, are 0.84 on N and 0.84 on N.", "energy_eV": {"HSE06": -14637.424}, "of_which_Kumagai_Oba_correction_eV": 0, "nearest_atoms": ["Hf 0.74 -0.43 1.07", "N -0.94 0.55 0.94", "N 0.96 -0.56 -1.52", "N 2.52 0.54 0.77", "N 0.79 -2.46 0.77", "N -2.51 -0.59 -1.74", "N -0.75 2.48 -1.74", "N 0.82 -0.47 3.25"], "next_state_found": {"method": "HSE06", "higher_by_eV": {"HSE06": 0.28}, "net_spin_μB": 2, "structure": "One Hf lies on a 4-fold site of Al, with 4 N at 1.95 to 2.05 Å. A 4-fold site of Al is empty, 3.02 Å from the Hf. Its largest moments, in μB, are 0.81 on N, 0.78 on N and 0.12 on N."}}, {"method": "HSE06", "charge": -1, "stable_for_fermi_levels_eV": [2.01, 2.43], "net_spin_μB": 1, "structure": "One Hf lies 0.38 Å from a 4-fold site of Al, with 5 N at 1.93 to 2.54 Å. A 4-fold site of Al is empty, 2.72 Å from the Hf. Its largest moments, in μB, are 0.83 on N.", "energy_eV": {"HSE06": -14635.409}, "of_which_Kumagai_Oba_correction_eV": 0.112, "nearest_atoms": ["Hf 0.74 0.43 1.06", "N -0.92 -0.56 1.06", "N 0.98 0.56 -1.47", "N 2.52 -0.56 0.79", "N -2.44 0.55 -1.67", "N 0.79 2.47 0.79", "N -0.75 -2.49 -1.72", "N 0.83 0.48 3.27"], "next_state_found": {"method": "HSE06", "higher_by_eV": {"HSE06": 0.24}, "net_spin_μB": 1, "structure": "One Hf lies on a 4-fold site of Al, with 4 N at 1.95 to 2.06 Å. A 4-fold site of Al is empty, 2.99 Å from the Hf. Its largest moments, in μB, are 0.79 on N."}}, {"method": "HSE06", "charge": -2, "stable_for_fermi_levels_eV": [2.43, 5.6], "net_spin_μB": 0, "structure": "One Hf lies 0.41 Å from a 4-fold site of Al, with 5 N at 1.92 to 2.50 Å. A 4-fold site of Al is empty, 2.70 Å from the Hf.", "energy_eV": {"HSE06": -14632.977}, "of_which_Kumagai_Oba_correction_eV": 0.598, "nearest_atoms": ["Hf 0.74 0.43 1.04", "N -0.92 -0.54 1.13", "N 0.99 0.58 -1.44", "N 2.53 -0.56 0.81", "N 0.78 2.48 0.81", "N -2.47 0.58 -1.66", "N -0.74 -2.45 -1.66", "N 0.84 0.48 3.28"], "next_state_found": {"method": "HSE06", "higher_by_eV": {"HSE06": 0.24}, "net_spin_μB": 0, "structure": "One Hf lies on a 4-fold site of Al, with 4 N at 1.93 to 2.06 Å. A 4-fold site of Al is empty, 3.01 Å from the Hf."}}, {"method": "HSE06", "charge": -3, "stable_for_fermi_levels_eV": null, "net_spin_μB": 1, "structure": "One Hf lies 0.31 Å from a 4-fold site of Al, with 5 N at 2.00 to 2.66 Å. A 4-fold site of Al is empty, 2.88 Å from the Hf. Its largest moments, in μB, are 0.32 on Hf.", "energy_eV": {"HSE06": -14626.675}, "of_which_Kumagai_Oba_correction_eV": 1.432}], "search": {"charges_tried": [-4, -3, -2, -1, 0, 1, 2, 3, 4], "r2SCAN_relaxations_in_the_small_cell": 536, "r2SCAN_relaxations_in_the_main_cell": 64, "HSE06_relaxations": 31}, "host_crystal": {"lattice": "relaxed in r²SCAN", "primitive_cell_Å": ["3.1066 0.0000 0.0000", "-1.5533 2.6904 0.0000", "0.0000 0.0000 4.9785"], "atoms_Å": ["Al 0.0000 1.7936 0.0010", "Al 1.5533 0.8968 2.4902", "N 0.0000 1.7936 1.9008", "N 1.5533 0.8968 4.3900"], "static_permittivity_in_r2SCAN_xx_yy_zz": [7.7, 7.7, 9.1], "supercells": {"small": {"atoms": 72, "nearest_image_Å": 9.6}, "main": {"atoms": 160, "nearest_image_Å": 12.4, "matrix": [[-4, 0, 0], [1, -2, 2], [2, 5, 0]], "k_point": [0.188, 0.145, 0.25]}, "large": {"atoms": 320, "nearest_image_Å": 15.9}}}, "notes_on_the_results": {"notes_with_values_in_HSE06_unless_they_name_another_method": ["Hf_Al–v_Al(+2) has another spin within 0.1 eV, so its spin is undecided.", "Hf_Al–v_Al(+1) has another spin within 0.1 eV, so its spin is undecided.", "Hf_Al(-1) has another spin within 0.1 eV, so its spin is undecided.", "v_Al(+1) has another spin within 0.1 eV, so its spin is undecided.", "In r²SCAN, at some Fermi levels, the atoms of v_Al are lower as another defect of charge +3, which isn't counted. There: One N lies on a 4-fold site of Al, with 3 N at 1.57 to 1.58 Å. A 4-fold site of N is empty, 2.01 Å from the N. Of the host's other atoms, these have drawn together: Al–N from 3.08 to 2.26 Å."]}, "run_times": ["search of many r²SCAN relaxations, four at a time, in the small cell, 14 runs (71 to 72 atoms): 442 to 1,619 s each on 16 vCPUs (AMD EPYC, Intel Xeon).", "r²SCAN relaxation, in the main cell, 68 runs: 26 to 214 s each on 8 vCPUs (AMD EPYC, Intel Xeon).", "HSE06 band edges, in the primitive cell (4 atoms): 8 s on 32 vCPUs (AMD EPYC).", "r²SCAN band edges, in the primitive cell, 2 runs (4 atoms): 6 to 10 s each on 32 vCPUs (AMD EPYC).", "HSE06 relaxation, in the main cell, 32 runs: 5 to 14 s each on one H100.", "r²SCAN relaxation, in the large cell: 29 s on 32 vCPUs (AMD EPYC).", "r²SCAN relaxation, in the large cell, 5 runs: 5 to 8 s each on one H100.", "PBE0 relaxation, in the main cell, 6 runs: 4 to 10 s each on one H100.", "PBE0 band edges, in the primitive cell (4 atoms): 9 s on 32 vCPUs (AMD EPYC)."]}